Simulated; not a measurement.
{"series": "Core levels after a step on bare Ir(111): MCl₃ dissociates at its bond to Cl", "what_changes": "the central atom M", "about": "These values are gathered from the members' own records, and the series may have further members that aren't given here. A pair of members is compared in the methods that have both. The methods disagree on it if two put it in opposite orders, each by more than any stated margin, and it's otherwise too close to tell if one is within that margin. Signs are counted likewise. A percentage is null where the mean size is within the margin. Agreement between methods doesn't show that they're right.", "quantities": [{"quantity": "Cl 2p3/2 binding energy from the Fermi level, in eV", "methods_and_checks": ["Plane-wave PAW DFT in VASP 6.6.1, as the difference of total energies with and without a core hole, corrected on a surface for the hole's periodic images. Each functional takes the same structure, which r²SCAN+rVV10 in our DFT code relaxed, mostly from a learned potential's proposal. Each element's binding energies are tied to one measured line, so the functionals' agreement on their size shows little, and it's their changes between members that test them. The runs have a frozen core, and on our test molecules r²SCAN's 2p shifts of Al, Si, P and S were on average 6 to 7% larger than all-electron PySCF's, by up to 0.6 eV, and some metals' were off by as large a share or more. A small shift whose initial- and final-state parts nearly cancel can be off by a larger one. A member with unlike atoms of an element gives the sort that its note names. Unless the quantity names an element, that atom can be of another element from one member to the next, as the one that binds comes first. Outside metals each face has its own zero, its vacuum level, so a change of binding energy between faces includes that of their potentials, and spectra wouldn't show it as it stands. Members can differ in their site and coverage, and their own records have the known errors."], "members": [{"member": "Al (monomer)", "note": "2p3/2 of Cl, bonded to 3 Ir of the surface; its sort is unchecked against measurements", "r²SCAN": 198.74, "RPBE": 198.83, "PBEsol": 198.89}, {"member": "B", "note": "2p3/2 of Cl, bonded to 3 Ir of the surface; its sort is unchecked against measurements", "r²SCAN": 198.74, "RPBE": 198.84, "PBEsol": 198.89}], "agreement": {"margin": 0.1, "all methods": {"on_each_member's_sign": {"agree": 2, "disagree": 0}, "on_each_pair's_order": {"agree": 0, "disagree": 0, "too_close_to_tell": 1}}, "RPBE against r²SCAN": {"on_each_member's_sign": {"agree": 2, "disagree": 0}, "on_each_pair's_order": {"agree": 0, "disagree": 0, "too_close_to_tell": 1}, "mean_difference": 0.095, "mean_absolute_difference_as_percent_of_the_mean_size": 0.0, "mean_absolute_difference_in_changes_between_members_as_percent_of_their_mean_size": null}, "PBEsol against r²SCAN": {"on_each_member's_sign": {"agree": 2, "disagree": 0}, "on_each_pair's_order": {"agree": 0, "disagree": 0, "too_close_to_tell": 1}, "mean_difference": 0.15, "mean_absolute_difference_as_percent_of_the_mean_size": 0.1, "mean_absolute_difference_in_changes_between_members_as_percent_of_their_mean_size": null}}}, {"quantity": "shift from the substrate's own line, of a surface atom that the species has changed, in eV", "methods_and_checks": ["Plane-wave PAW DFT in VASP 6.6.1, as the difference of total energies with and without a core hole, corrected on a surface for the hole's periodic images. Each functional takes the same structure, which r²SCAN+rVV10 in our DFT code relaxed, mostly from a learned potential's proposal. Each element's binding energies are tied to one measured line, so the functionals' agreement on their size shows little, and it's their changes between members that test them. The runs have a frozen core, and on our test molecules r²SCAN's 2p shifts of Al, Si, P and S were on average 6 to 7% larger than all-electron PySCF's, by up to 0.6 eV, and some metals' were off by as large a share or more. A small shift whose initial- and final-state parts nearly cancel can be off by a larger one. A member with unlike atoms of an element gives the sort that its note names. Unless the quantity names an element, that atom can be of another element from one member to the next, as the one that binds comes first. Outside metals each face has its own zero, its vacuum level, so a change of binding energy between faces includes that of their potentials, and spectra wouldn't show it as it stands. Members can differ in their site and coverage, and their own records have the known errors."], "members": [{"member": "Al (monomer)", "note": "4f7/2 of surface Ir bonded to 9 Ir, and to Cl of the species; its sort is unchecked against measurements", "r²SCAN": -0.38, "RPBE": -0.38, "PBEsol": -0.36}, {"member": "B", "note": "4f7/2 of surface Ir bonded to 9 Ir, and to B of the species; its sort is unchecked against measurements", "r²SCAN": -0.52, "RPBE": -0.5, "PBEsol": -0.5}], "agreement": {"margin": 0.1, "all methods": {"on_each_member's_sign": {"agree": 2, "disagree": 0}, "on_each_pair's_order": {"agree": 1, "disagree": 0}}, "RPBE against r²SCAN": {"on_each_member's_sign": {"agree": 2, "disagree": 0}, "on_each_pair's_order": {"agree": 1, "disagree": 0}, "mean_difference": 0.01, "mean_absolute_difference_as_percent_of_the_mean_size": 2.2, "mean_absolute_difference_in_changes_between_members_as_percent_of_their_mean_size": 14.3}, "PBEsol against r²SCAN": {"on_each_member's_sign": {"agree": 2, "disagree": 0}, "on_each_pair's_order": {"agree": 1, "disagree": 0}, "mean_difference": 0.02, "mean_absolute_difference_as_percent_of_the_mean_size": 4.4, "mean_absolute_difference_in_changes_between_members_as_percent_of_their_mean_size": 0.0}}}]}